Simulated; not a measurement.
{"formula": "AlAsO4", "space_group": "P3_121", "property": "band gap under pressure", "method": {"name": "r²SCAN, from cells of slightly less and more volume with the shape and atoms relaxed, at 0 K", "program": "dft", "known_error": "In our tests of r²SCAN on nine mostly stiff crystals without moments, the gap's dE/d ln V was on average 1.0 eV from the measured one and its dE/dP 7 meV per GPa, though a soft crystal's error per GPa can be many times that."}, "notes": ["The remaining notes are on the crystal's structure and ground state.", "The gap in r²SCAN is typically 20 to 30% too narrow, by our tests."], "values": {"gap_slope_with_pressure_meV_per_GPa": 48.9, "gap_slope_with_log_volume_eV": -1.67, "least_direct_gap_slope_with_log_volume_eV": -1.98, "hydrostatic_bulk_modulus_GPa": 34.2}, "measured": ["Measured: bulk modulus 36 GPa (low-quartz type, single crystal, single-crystal X-ray diffraction in diamond-anvil cell).", "Measured: bulk modulus 36 GPa (trigonal)."], "structure": {"cell": {"a": 5.035, "c": 11.265}, "sites": [["Al", "3a", 0.4576, 0, "1/3"], ["As", "3b", 0.4557, 0, "5/6"], ["O", "6c", 0.1087, 0.7019, 0.2809], ["O", "6c", 0.1178, 0.7138, 0.7866]], "relaxed_in": "r²SCAN", "starting_structure": "a measured one from the Crystallography Open Database"}, "ground_state": {"method": "r²SCAN", "program": "dft", "energy_above_hull_meV_per_atom": 0, "band_gap_eV": 5.03, "magnetic_order": "none"}, "notes_on_the_results": {"notes": ["With 2% less and more volume (steps of 0.02 in ln V), and the shape and atoms relaxed, the pressure changes by +0.71 and −0.66 GPa, which is a bulk modulus of 34.2 GPa. Each 1% of volume changes a by 0.40% and c by 0.21%.", "The r²SCAN gap changes by +33 meV when squeezed and by −34 meV when stretched, so dE/d ln V is −1.67 eV and dE/dP is 48.9 meV per GPa.", "The least direct gap changes by +41 meV when squeezed and by −38 meV when stretched, so its dE/d ln V is −1.98 eV and its dE/dP is 57.9 meV per GPa."]}, "run_times": {"this_property": ["r²SCAN relaxation in a fixed cell, 5 runs (18 atoms, 243 k-points): from 18 s (2 steps) to 66 s (6 steps) on 16 vCPUs, summing to 2.8 min.", "r²SCAN single point with band energies, 3 runs (18 atoms, 50 k-points, bands at 15 k-points): 18 to 19 s each on 4 vCPUs (Intel Xeon), summing to 56 s.", "Together these used 49 vCPU-minutes."]}}